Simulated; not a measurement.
{"material": "amorphous Al₄₅Ti₃₀Hf₂₅ oxide", "nominal_atomic_percent": {"Al": 16.22, "Hf": 9.01, "O": 63.96, "Ti": 10.81}, "how_its_cells_were_made": "The learned potential PET-MAD-S 1.6 cooled 6 melts of about 99 atoms (starting temperature 3900 to 4400 K) at 85 to 98 K/ps, with its pressure corrected to DFT's, to 45% of their starting temperature, and then to 300 K in a few ps. VASP, in r²SCAN+rVV10 without spin, then relaxed each glass's atoms and volume at 0 K. Springs kept the hot anions from pairing. So fast a quench leaves more disorder than a real glass has, and the composition may really crystallise or unmix.", "cell": "Number 3 of 6. One cell's values scatter about the glass's.", "atoms_in_the_cell": {"Al": 16, "Hf": 9, "O": 62, "Ti": 10}, "structure": {"method": "A learned potential's quench, last relaxed in r²SCAN+rVV10 by our DFT code.", "cubic_cell_side_angstrom": 10.352, "positions_angstrom": {"Al": [[2.87, 2.02, 4.91], [7.96, 4.12, 5.06], [10.35, 4.23, 3.25], [2.14, 7.3, 4.74], [7.85, 8.62, 4.71], [2.71, 9.93, 6.33], [9.93, 9.85, 7.52], [6.08, 4.35, 10.19], [6.96, 8.75, 7.64], [0.75, 2.56, 7.03], [1.71, 8.93, 8.76], [9.19, 7.46, 9.4], [6.47, 7.5, 10.09], [8.28, 2.48, 9.21], [4.94, 7.64, 5.5], [5.52, 0.13, 9.99]], "Hf": [[7.9, 1.93, 1.76], [5.1, 4.88, 4.5], [1.3, 6.85, 1.35], [8.28, 5.87, 2.19], [3.02, 3.71, 1.64], [0.48, 5.04, 9.09], [5.44, 2.33, 6.92], [3.51, 5.99, 9.57], [10.26, 10.19, 0.64]], "O": [[10.33, 5.88, 2.57], [8.11, 8.26, 0.36], [9.81, 6.22, 0.15], [7.46, 2.06, 7.69], [3.99, 0.91, 5.84], [8.82, 7.49, 5.67], [8.92, 3.65, 2.29], [4.93, 1.41, 8.83], [6.37, 8.53, 5.99], [3.97, 10.18, 0.43], [3.64, 1.76, 3.27], [8.65, 2.45, 4.98], [9.52, 3.66, 9.25], [8.09, 7.73, 3.07], [6.01, 4.13, 8.37], [3.91, 3.46, 5.76], [6.4, 0.97, 5.68], [4.46, 4.34, 2.78], [9.01, 10.07, 4.95], [3.27, 5.78, 5.02], [1.87, 7.33, 9.48], [3.53, 7.07, 0.92], [2.66, 5.13, 7.97], [1.88, 4.97, 0.37], [8.06, 5.07, 6.69], [7.14, 5.11, 3.72], [7.58, 7.22, 8.45], [0.29, 8.46, 1.41], [6.66, 0.33, 0.97], [8.99, 1.29, 10.32], [6.64, 9.62, 3.65], [6.98, 5.75, 0.55], [10.0, 6.57, 8.04], [2.51, 7.25, 3.01], [1.69, 0.52, 5.02], [5.83, 8.13, 1.33], [1.52, 3.57, 2.89], [5.32, 6.56, 9.04], [3.35, 8.39, 5.61], [4.1, 9.66, 3.0], [6.04, 9.1, 9.08], [8.23, 9.83, 7.36], [0.81, 8.51, 4.29], [6.37, 1.88, 3.12], [5.15, 7.05, 3.85], [1.54, 3.01, 5.51], [1.56, 0.04, 9.87], [0.45, 4.29, 7.16], [9.98, 1.25, 7.19], [2.91, 2.01, 0.63], [4.37, 4.38, 0.12], [6.32, 3.61, 5.6], [5.41, 6.14, 6.32], [3.2, 9.83, 8.1], [1.26, 0.37, 2.26], [1.15, 6.29, 5.78], [10.05, 9.04, 9.13], [1.13, 9.21, 7.06], [9.59, 4.78, 4.74], [7.07, 2.94, 0.16], [2.13, 2.15, 8.08], [8.93, 0.16, 2.29]], "Ti": [[6.59, 5.67, 7.59], [9.7, 6.08, 6.22], [4.27, 7.86, 2.44], [3.07, 0.55, 1.91], [7.38, 9.13, 1.88], [8.25, 1.18, 6.11], [2.27, 4.72, 6.21], [5.46, 0.67, 4.02], [3.03, 1.09, 9.21], [0.34, 10.1, 3.96]]}}, "density": {"method": "The volume that VASP's r²SCAN+rVV10 gave after the learned potential's quench.", "known_error": "It was 4% from the measured density (root mean square) in 45 oxide glasses and dense films.", "g_per_cm3": 5.25}, "thermal_conductivity": {"method": "Calculated by the harmonic theory of Allen and Feldman, in r²SCAN+rVV10 without spin, by our plane-wave PAW DFT code. That relaxed the cell's atoms again at its volume, to 0.003 eV/Å, and found its force constants by perturbation theory, at 500 eV and Γ. They were interpolated to 4×4×4 wavevectors, with the long-ranged forces of the Born charges. A mode's diffusivity sums its couplings to the others by the heat flux, and we gave that sum's delta function a Gaussian's standard deviation of 1.4 meV, which is four spacings of the lower half of the modes. The modes have Bose–Einstein statistics, and the structure is frozen at every temperature. Anharmonicity, the long free paths of sound waves, any electrons' heat and a film's interfaces are left out.", "known_error": "It usually reads low, and it failed its check on films. For about 55 bulk oxide glasses at room temperature, it gave a median 0.8 of the measured value, and 0.65 to 1.1 for eight in ten. About a quarter of those were measured as diffusivities, which we multiplied by our own heat capacities. For 19 oxide and nitride films the median was 0.8 too, but that range was 0.5 to 1.6, and it predicted the changes between one laboratory's films no better than assuming none. In–Zn and In–Ga–Zn oxides read 0.45 to 0.75, and no oxide of Hf or Zr could be checked. Other temperatures are nearly unchecked, and the cold values can be much lower still, as Si₃N₄'s was at 100 K.", "at_300_k_w_per_m_k": 1.1, "along_x_y_and_z_at_300_k_w_per_m_k": [1.13, 1.03, 1.13], "by_temperature_w_per_m_k": {"100 K": 0.457, "150 K": 0.69, "200 K": 0.868, "250 K": 1.0, "300 K": 1.1, "400 K": 1.22, "500 K": 1.29, "600 K": 1.34}}, "dielectric_response": {"method": "Perturbation theory in r²SCAN+rVV10 by our DFT code, on a shifted 2×2×2 mesh, with the ions' part from the harmonic modes at Γ. One soft mode can dominate that part in a cell.", "known_error": "These weren't themselves checked against measurements. In 356 oxide cells both constants were a median 2% above those of a method in VASP, whose static constant erred by about 25% against measured oxides. That one was 1.6 to 1.8 times too high for five of nine films with much La or Zr, and only 0.4 to 0.6 of the four highest measured constants, those of Nb₂O₅, SrTa₂O₆, LaLuO₃ and a bismuth borate.", "electronic_dielectric_constant": 3.98, "static_dielectric_constant": 15.5, "mean_born_charges_e": {"Al": 3.06, "Hf": 4.93, "O": -2.24, "Ti": 4.58}}, "run_times": ["r²SCAN+rVV10 relaxation, perturbation theory with a field and Allen–Feldman sums in our DFT code (97 atoms): 440 s on 16 vCPUs (AMD EPYC)."]}